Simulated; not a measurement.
{"formula": "SrPt2InSn", "space_group": "P4/nmm", "property": "relaxed structure and formation energy", "method": {"name": "r²SCAN", "program": "our DFT code", "known_error": "On alloys and other crystals with few anions or none in our tests, it missed measured formation enthalpies by 0.05 eV per atom and volumes by 1.5% on average. Its competing phases and elements may have used any of our builds. Put on one zero, their energies agreed within 0.13 meV per atom in nine of ten, but about one magnetic run in fifty ended in another state."}, "notes": ["The values with spin–orbit coupling rest on a further run, with no atom moved. All the others leave it out. In our tests on six compounds, our DFT code and VASP differed by 0.01 eV per atom on average in the coupling's effect on the formation energy.", "The hull is built from a list of measured and predicted phases of these elements, in the same method. Most of those were relaxed by a learned potential and then loosely by DFT, which in a few left the potential's cell as it was.", "In our tests the cohesive energies of 22 transition metals missed by 0.4 eV per atom on average, and a compound carries its elements' errors in proportion.", "The states at the Fermi level are averaged over about 0.1 eV.", "A label such as Pt1 counts that element's sites, in the structure's order.", "The formation energy is relative to fcc Sr (ferromagnetic in r²SCAN, unlike the real metal; the moments lower that metal by about 8 meV per Sr atom), fcc Pt, tetragonal In and grey Sn.", "r²SCAN puts grey tin, the reference for Sn, about 0.1 eV per atom too far below white tin, the metal (against the real difference in Mehl et al., arXiv:2010.07168). So a metal's formation energy can be about 0.1 eV too high for each Sn atom, as our fit to measured intermetallics also finds, with a wide scatter. That changes its energy above the hull only where elemental Sn is a competing phase."], "caution": "Some of these results are doubtful; see the notes after them.", "values": {"formation_energy_eV_per_atom": -0.838, "energy_above_hull_meV_per_atom": 14, "cohesive_energy_eV_per_atom": 4.6, "band_gap_eV": 0.0, "states_at_fermi_level_per_eV_per_atom": 0.52, "unenhanced_sommerfeld_coefficient_mJ_per_K2_per_mol_of_atoms": 1.23, "density_g_per_cm3": 10.16, "volume_Å3_per_atom": 23.25, "magnetic_order": "none", "formation_energy_with_spin_orbit_eV_per_atom": -0.806, "band_gap_with_spin_orbit_eV": 0.0, "states_at_fermi_level_with_spin_orbit_per_eV_per_atom": 0.53, "dimensions_of_bonding": 3, "is_polar": false, "nearest_neighbours_Å": {"Pt–Sn": 2.63, "Pt–In": 2.74, "Sr–Pt": 3.5}, "neighbours": {"Sr": "8 Pt (4 at 3.50 and 4 at 3.53 Å), 4 Sn at 3.52 Å and 4 In at 3.64 Å [1 more Sn at 3.96 Å]", "Pt1": "4 Sn at 2.67 Å, 4 Pt at 3.27 Å and 4 Sr at 3.50 Å", "Pt2": "1 Sn at 2.63 Å, 4 In at 2.74 Å and 4 Sr at 3.53 Å", "In": "4 Pt at 2.74 Å, 4 In at 3.27 Å and 4 Sr at 3.64 Å [distorted cuboctahedron]", "Sn": "5 Pt (1 at 2.63 and 4 at 2.67 Å) and 4 Sr at 3.52 Å [1 more Sr at 3.96 Å]"}, "lowest_mixture_of_other_formulas": [{"formula": "SrPt2In2", "space_group": "P2_1/m", "share_of_atoms": 0.5, "formation_energy_eV_per_atom": -0.813, "structure_is_from": "Alexandria"}, {"formula": "SrPt2Sn2", "space_group": "P2_1/m", "share_of_atoms": 0.5, "formation_energy_eV_per_atom": -0.862, "structure_is_from": "OQMD"}], "energy_above_that_mixture_meV_per_atom": 0}, "structure": {"origin_choice": 2, "cell": {"a": 4.624, "c": 10.872}, "sites": [["Sr", "2c", 0.25, 0.25, 0.2418], ["Pt", "2a", 0.75, 0.25, 0], ["Pt", "2c", 0.25, 0.25, 0.6354], ["In", "2b", 0.75, 0.25, 0.5], ["Sn", "2c", 0.25, 0.25, 0.8773]], "relaxed_in": "r²SCAN", "before_relaxation": {"source": "a guess, made by putting other elements into a known structure and scaling its cell", "space_group": "P4/nmm", "origin_choice": 2, "cell": {"a": 4.626, "c": 11.114}, "sites": [["Sr", "2c", 0.25, 0.25, 0.2353], ["Pt", "2a", 0.75, 0.25, 0], ["Pt", "2c", 0.25, 0.25, 0.6552], ["In", "2b", 0.75, 0.25, 0.5], ["Sn", "2c", 0.25, 0.25, 0.8853]]}}, "notes_on_the_results": {"notes": ["DFT reaches this structure both by itself and after a learned potential has taken the relaxation's first steps. No distortion of lower symmetry was looked for, except any that an order of spins or orbitals brings, so the crystal may be unstable against one.", "The crystal lies 14 meV per atom above another structure of this formula, one from OQMD in space group P2_1/m. That structure has a formation energy of −0.852 eV per atom and 23.3 Å³ per atom, and is listed with 10 atoms in its primitive cell. On its own mesh of k-points, that structure's gap is zero in r²SCAN.", "No lower state came from starting with parallel or opposed spins."]}, "run_times": {"relaxation_and_ground_state": ["The learned potential PET-MAD, first guess at the structure, which DFT may not use (10 atoms): 17 s on 4 vCPUs (Intel Xeon).", "Our DFT code, r²SCAN single point, 10 runs: from 9 s (10 atoms, 128 k-points, light settings) to 47 s (10 atoms, 128 k-points, spin-polarised, light settings) on 4 vCPUs (Intel Xeon), summing to 3.7 min.", "Our DFT code, r²SCAN single point, 2 runs (20 atoms, 64 k-points, spin-polarised, light settings): 19 to 20 s each on 16 vCPUs (Intel Xeon).", "Our DFT code, r²SCAN relaxation, 2 runs (10 atoms, 192 k-points): 13 s (6 steps) and 14 s (5 steps) on 16 vCPUs (Intel Xeon).", "Our DFT code, r²SCAN relaxation, 2 runs (10 atoms, 64 k-points): 16 s (2 steps) and 40 s (10 steps) on 4 vCPUs (Intel Xeon).", "Our DFT code, r²SCAN single point with band energies (10 atoms, 196 k-points, bands at 111 k-points): 17 s on 16 vCPUs (Intel Xeon).", "Our DFT code, r²SCAN single point with density of states (10 atoms, 147 k-points, 1,176-point k-mesh for the density of states): 12 s on 16 vCPUs (Intel Xeon).", "Our DFT code, r²SCAN+SOC single point with density of states (10 atoms, 147 k-points, 1,176-point k-mesh for the density of states): 49 s on 16 vCPUs (Intel Xeon).", "Together these used 58 vCPU-minutes."]}}